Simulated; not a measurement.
{"series": "Guests making the same hops into vacancies of amorphous Ir₄₅Ta₅₅, in which only the guest changes", "guest": "Ru", "host": "amorphous Ir₄₅Ta₅₅", "what": "One Ru atom on a site of Ir or Ta, hopping into a vacancy of that site's element beside it. A real glass needn't diffuse by vacancies, which can close up, above all when it's warm.", "method": "Plane-wave PAW DFT in our DFT code, in neutral cells at the host's own lattice, with a Gaussian smearing of 0.1 eV and no vibrational terms. r²SCAN relaxed the atoms to about 0.025 eV/Å, and ran climbing-image elastic bands to 0.06, at the one k-point (¼, ¼, ¼) and without the program's default test that a top has only one unstable direction. Its energies are single points with a search for lower electronic states, on a shifted 2×2×2 mesh, with a smooth cutoff centred on 570 eV, and are extrapolated to no smearing. PBEsol and RPBE have the same structures, scaled to the host's volume in that functional, with no relaxation or search of their own, so a very low barrier can come out negative. They start from r²SCAN's state, or for a foreign guest from V to Ni afresh, with a moment on it.", "search": "The learned potential PET-MAD-S 1.6 tried 24 random vacancies, each with up to three of its nearest like atoms. 20 stayed open at both ends of a hop with a barrier, and each took its easiest such hop. r²SCAN ran 12 of them for the host's own atom, and these are among those that it confirmed. So they aren't a fair sample of all its sites, and probably favour that atom over a guest. A guest starts from that atom's band. The potential also relaxed three bowed paths for it, and r²SCAN ran the lowest that went another way, if that was about as low. Other neighbours' hops, and the vacancy's way back round the guest, weren't tried.", "definitions": "The substitution energy is that of exchanging a host atom for the guest, with both elements as reservoirs. It and the binding count from any lower state to which the host relaxed once its atom was put back (host_settled_by_eV). A vacancy's formation energy is against its own element too. The binding is positive where the guest makes the vacancy cheaper to form. The barrier is the path's top over its start. The activation over the host's own atom is the guest's barrier, less that atom's on the same hop and less the binding. An element's reference is its crystal, relaxed in each functional: hexagonal close-packed Ru; face-centred cubic Ir; body-centred cubic Ta. A rate is (kT/h) exp(−barrier/kT), with that prefactor assumed, for a guest that is already at the start. It ignores the hop back, and so is no rate of diffusion. Neighbours lie within 0.45 Å of the sum of the two covalent radii. Charges and volumes are Bader's, and are null where the program warned of unstable basins at or beside the guest, and for Be, whose charges proved erratic. Moments are Hirshfeld's, and in a host that is otherwise no magnet a small one on the cell alone may be an artefact. atoms_near lists those within 3.6 Å of the guest, by their x, y and z from it in Å. band is at the one k-point, and gives each image's distance of the guest from its start in Å, and its energy in eV. Of the other bands, an unfinished one was usually stopped as too high, so its top is no saddle, and one to no well ends under 0.05 eV below its top. band's_warnings are the program's own codes. estimated_change_at_a_relaxed_volume_eV comes from the pressures and the bulk modulus, and isn't included in any value.", "lab_check": "This missed its check. In 14 cases in glasses of metals alone, changes between guests in the main method's mean activation over the host's own atom were set against those in measured activation energies of diffusion (Hahn et al., 1987; Dörner and Mehrer, 1991; Sharma et al., 1994; Faupel et al., 2003). They were off by a mean of 0.28 eV, or 99% of their measured size, and 3 of the 6 over 0.3 eV had the right sign. No barrier, binding, substitution energy or vacancy's energy was checked by itself.", "known_errors": "Sites differ, and one guest's barriers in one host scatter by a median 60% of their mean. A missed path leaves a barrier too high. Twice as many bowed paths from another seed moved 48 barriers by a mean of 0.000 eV (0.0% of their mean size). Going from the one k-point to the mesh moved 1309 barriers of voids and vacancies by a mean of 0.05 eV (5% of their mean size), and a 3×3×3 mesh then moved 16 voids' barriers by a mean of 0.02 eV (1% of their mean size). VASP's r²SCAN, on the same structures, differed from 23 barriers by a mean of 0.005 eV (0.5% of their mean size). The test of a top's order left 13 voids' barriers unchanged, 12 of them in metallic glasses. Three more, in trial cells of nitrides, gave no comparison, as the repeat found a lower start. No larger cell was tried.", "the_host": {"cells": "3 periodic cells with no surface, chosen from four or five for a low energy and no strong Bragg peak, though so small a cell can be partly ordered or demixed. Learned potentials quenched them from the melt (NEP89, under 1 GPa, at about 40 and 100 K/ps; PET-MAD-S 1.6 at about 70 K/ps). The learned PET-MAD-S 1.6 annealed each briefly and kept whichever of 630 or more local disturbances, swaps of unlike atoms among them, lowered it, and r²SCAN relaxed it to about zero stress. Such a glass can still settle further, and a deposited film can be more porous, less pure or crystalline.", "atoms_in_a_cell": {"Ir": 45, "Ta": 55}, "in_r²SCAN_without_spin": {"density_g_cm3": 18.39, "one_cell's_rough_bulk_modulus_GPa": 260, "states_at_the_Fermi_level_per_eV_and_atom": 0.63, "mean_Bader_charges_e": {"Ir": -1.43, "Ta": 1.17}}}, "over_the_hops": {"on_Ir_sites": {"substitution_energy_eV": {"count": 2, "mean": {"r²SCAN": 0.54, "PBEsol": 0.5, "RPBE": 0.49}, "r²SCAN's_range": [0.43, 0.64], "r²SCAN's_standard_error": 0.11, "methods'_agreement_beyond_0.05_eV": {"on_each_member's_sign": {"agree": 2, "disagree": 0}, "on_each_pair's_order": {"agree": 1, "disagree": 0}}}, "binding_to_the_vacancy_eV": {"count": 2, "mean": {"r²SCAN": -0.07, "PBEsol": -0.06, "RPBE": -0.07}, "r²SCAN's_range": [-0.1, -0.05], "r²SCAN's_standard_error": 0.02, "methods'_agreement_beyond_0.05_eV": {"on_each_member's_sign": {"agree": 1, "disagree": 0, "too_close_to_tell": 1}, "on_each_pair's_order": {"agree": 0, "disagree": 0, "too_close_to_tell": 1}}}, "barrier_eV": {"count": 2, "mean": {"r²SCAN": 0.93, "PBEsol": 1.02, "RPBE": 0.86}, "r²SCAN's_range": [0.6, 1.26], "r²SCAN's_standard_error": 0.33, "methods'_agreement_beyond_0.05_eV": {"on_each_member's_sign": {"agree": 2, "disagree": 0}, "on_each_pair's_order": {"agree": 1, "disagree": 0}}}, "activation_over_the_host's_own_atom_eV": {"count": 2, "mean": {"r²SCAN": -0.06, "PBEsol": -0.06, "RPBE": -0.05}, "r²SCAN's_range": [-0.16, 0.04], "r²SCAN's_standard_error": 0.1, "methods'_agreement_beyond_0.05_eV": {"on_each_member's_sign": {"agree": 1, "disagree": 0, "too_close_to_tell": 1}, "on_each_pair's_order": {"agree": 1, "disagree": 0}}}}, "on_Ta_sites": {"substitution_energy_eV": {"count": 2, "mean": {"r²SCAN": -0.2, "PBEsol": -0.19, "RPBE": -0.19}, "r²SCAN's_range": [-0.22, -0.17], "r²SCAN's_standard_error": 0.03, "methods'_agreement_beyond_0.05_eV": {"on_each_member's_sign": {"agree": 2, "disagree": 0}, "on_each_pair's_order": {"agree": 0, "disagree": 0, "too_close_to_tell": 1}}}, "binding_to_the_vacancy_eV": {"count": 2, "mean": {"r²SCAN": -0.85, "PBEsol": -0.85, "RPBE": -0.78}, "r²SCAN's_range": [-0.97, -0.72], "r²SCAN's_standard_error": 0.13, "methods'_agreement_beyond_0.05_eV": {"on_each_member's_sign": {"agree": 2, "disagree": 0}, "on_each_pair's_order": {"agree": 1, "disagree": 0}}}, "barrier_eV": {"count": 2, "mean": {"r²SCAN": 0.75, "PBEsol": 0.74, "RPBE": 0.7}, "r²SCAN's_range": [0.21, 1.29], "r²SCAN's_standard_error": 0.54, "methods'_agreement_beyond_0.05_eV": {"on_each_member's_sign": {"agree": 2, "disagree": 0}, "on_each_pair's_order": {"agree": 1, "disagree": 0}}}, "activation_over_the_host's_own_atom_eV": {"count": 2, "mean": {"r²SCAN": 1.05, "PBEsol": 1.15, "RPBE": 0.97}, "r²SCAN's_range": [0.89, 1.21], "r²SCAN's_standard_error": 0.16, "methods'_agreement_beyond_0.05_eV": {"on_each_member's_sign": {"agree": 2, "disagree": 0}, "on_each_pair's_order": {"agree": 1, "disagree": 0}}}}}, "hops": [{"hop": 1, "cell": 1, "between_sites_of": "Ta", "barrier_eV": {"r²SCAN": 0.21, "PBEsol": 0.24, "RPBE": 0.2}, "end_over_start_eV": {"r²SCAN": -0.1, "PBEsol": -0.09, "RPBE": -0.08}, "substitution_energy_eV": {"r²SCAN": -0.17, "PBEsol": -0.17, "RPBE": -0.17}, "binding_to_the_vacancy_eV": {"r²SCAN": -0.97, "PBEsol": -1.02, "RPBE": -0.91}, "activation_over_the_host's_own_atom_eV": {"r²SCAN": 0.89, "PBEsol": 1.05, "RPBE": 0.84}, "barrier_of_the_host's_own_atom_eV": {"r²SCAN": 0.3, "PBEsol": 0.21, "RPBE": 0.27}, "vacancy's_formation_energy_with_no_guest_eV": {"r²SCAN": 1.76, "PBEsol": 1.9, "RPBE": 1.63}, "log10_of_the_hop's_rate_per_s": {"100 °C": {"r²SCAN": 10.0, "PBEsol": 9.6, "RPBE": 10.2, "spread": 0.6}, "400 °C": {"r²SCAN": 11.6, "PBEsol": 11.3, "RPBE": 11.7, "spread": 0.4}}, "in_r²SCAN": {"with_no_vacancy": {"distance_from_the_site_Å": 0.0, "neighbours": {"Ir": {"count": 6, "shortest_Å": 2.59, "mean_Å": 2.77}, "Ta": {"count": 6, "shortest_Å": 2.53, "mean_Å": 2.86}}, "charge_e": -0.54, "volume_Å³": 15.8, "moment_μB": 0.0}, "at_the_start": {"neighbours": {"Ir": {"count": 6, "shortest_Å": 2.58, "mean_Å": 2.8}, "Ta": {"count": 5, "shortest_Å": 2.66, "mean_Å": 3.05}}, "charge_e": -0.2, "volume_Å³": 17.7, "moment_μB": 0.0, "atoms_near": "Ir -0.44 1.67 1.91; Ta -1.37 -2.18 0.66; Ir 1.20 1.79 -1.59; Ta -2.66 0.44 0.60; Ir -0.11 -0.99 2.59; Ir -1.26 2.43 -0.70; Ta 2.72 -0.16 -0.84; Ir 1.33 -2.47 -0.76; Ir 2.12 1.96 0.87; Ta 2.48 -0.10 2.32; Ta -1.03 -2.72 -2.11"}, "at_the_top": {"neighbours": {"Ir": {"count": 6, "shortest_Å": 2.75, "mean_Å": 2.89}, "Ta": {"count": 4, "shortest_Å": 2.57, "mean_Å": 2.88}}, "charge_e": -0.23, "volume_Å³": 18.1, "moment_μB": 0.0, "atoms_near": "Ta -0.97 -2.13 1.06; Ta -2.30 0.59 1.03; Ir 1.65 1.89 -1.13; Ir -0.83 2.62 -0.36; Ir 0.02 1.71 2.18; Ir 1.77 -2.35 -0.41; Ir 0.41 -0.88 2.87; Ir -2.64 -1.18 -0.94; Ta 3.14 -0.05 -0.42; Ta -0.56 -2.60 -1.73; Ir -2.67 1.33 -1.92"}, "moving_most_across_the_top": "the guest", "at_the_end": {"neighbours": {"Ir": {"count": 7, "shortest_Å": 2.71, "mean_Å": 2.96}, "Ta": {"count": 4, "shortest_Å": 2.63, "mean_Å": 2.9}}, "charge_e": -0.27, "volume_Å³": 17.9, "moment_μB": 0.0}, "jump_Å": 1.32, "neighbours_left_behind": 3, "other_atoms_that_moved_over_1_Å": [], "band": [[0.0, 0.0], [0.2, 0.04], [0.4, 0.14], [0.6, 0.23], [0.9, 0.09], [1.2, -0.04], [1.3, -0.08]], "moved_with_spin": false, "rise_in_the_cell's_pressure_from_start_to_top_GPa": -0.04, "estimated_change_at_a_relaxed_volume_eV": {"barrier": 0.0}}}, {"hop": 2, "cell": 1, "between_sites_of": "Ta", "barrier_eV": {"r²SCAN": 1.29, "PBEsol": 1.25, "RPBE": 1.2}, "end_over_start_eV": {"r²SCAN": 0.25, "PBEsol": 0.31, "RPBE": 0.3}, "substitution_energy_eV": {"r²SCAN": -0.22, "PBEsol": -0.2, "RPBE": -0.21}, "binding_to_the_vacancy_eV": {"r²SCAN": -0.72, "PBEsol": -0.68, "RPBE": -0.65}, "activation_over_the_host's_own_atom_eV": {"r²SCAN": 1.21, "PBEsol": 1.24, "RPBE": 1.1}, "barrier_of_the_host's_own_atom_eV": {"r²SCAN": 0.8, "PBEsol": 0.68, "RPBE": 0.75}, "vacancy's_formation_energy_with_no_guest_eV": {"r²SCAN": 2.48, "PBEsol": 2.58, "RPBE": 2.29}, "log10_of_the_hop's_rate_per_s": {"100 °C": {"r²SCAN": -4.5, "PBEsol": -3.9, "RPBE": -3.3, "spread": 1.2}, "400 °C": {"r²SCAN": 3.5, "PBEsol": 3.8, "RPBE": 4.2, "spread": 0.7}}, "in_r²SCAN": {"with_no_vacancy": {"distance_from_the_site_Å": 0.1, "neighbours": {"Ir": {"count": 4, "shortest_Å": 2.69, "mean_Å": 2.75}, "Ta": {"count": 8, "shortest_Å": 2.63, "mean_Å": 2.85}}, "charge_e": -0.88, "volume_Å³": 16.9, "moment_μB": 0.0}, "at_the_start": {"neighbours": {"Ir": {"count": 4, "shortest_Å": 2.67, "mean_Å": 2.78}, "Ta": {"count": 7, "shortest_Å": 2.59, "mean_Å": 2.87}}, "charge_e": -0.67, "volume_Å³": 18.4, "moment_μB": 0.0, "atoms_near": "Ta -1.89 1.30 -1.21; Ta 0.56 2.51 0.46; Ir 2.00 -0.94 -1.50; Ir -1.33 1.48 1.87; Ir -0.59 -1.28 2.40; Ta 1.73 -1.87 1.13; Ta 2.70 0.86 0.33; Ir -0.52 -0.76 -2.78; Ta 0.98 1.66 -2.30; Ta -2.87 -0.41 1.02; Ta 1.27 0.64 2.83"}, "at_the_top": {"neighbours": {"Ir": {"count": 3, "shortest_Å": 2.69, "mean_Å": 2.83}, "Ta": {"count": 6, "shortest_Å": 2.59, "mean_Å": 3.02}}, "charge_e": -0.52, "volume_Å³": 19.5, "moment_μB": 0.4, "cell's_moment_μB": 0.4, "moment's_size_in_each_method_μB": {"r²SCAN": 0.4, "PBEsol": 0.0, "RPBE": 0.0}, "atoms_near": "Ta -1.96 0.83 1.47; Ta -2.18 -0.24 -1.46; Ir 0.29 0.56 -2.61; Ta -0.81 2.45 -0.82; Ir 0.48 -0.03 2.81; Ir 2.66 0.66 -1.07; Ta 2.65 -0.49 1.34; Ir -0.70 -2.00 -2.69; Ir 1.92 -2.86 0.16; Ir -0.30 2.70 2.15; Ta 2.29 -1.66 -2.18"}, "moving_most_across_the_top": "the guest", "at_the_end": {"neighbours": {"Ir": {"count": 4, "shortest_Å": 2.83, "mean_Å": 2.95}, "Ta": {"count": 7, "shortest_Å": 2.6, "mean_Å": 3.01}}, "charge_e": -0.66, "volume_Å³": 19.3, "moment_μB": 0.0}, "jump_Å": 2.95, "neighbours_left_behind": 8, "other_atoms_that_moved_over_1_Å": [], "band": [[0.0, 0.0], [0.1, 0.19], [0.9, 0.89], [1.6, 1.25], [2.1, 1.05], [2.6, 0.6], [3.0, 0.19]], "other_bands'_tops_eV": ["1.25"], "moved_with_spin": false, "rise_in_the_cell's_pressure_from_start_to_top_GPa": -0.37, "estimated_change_at_a_relaxed_volume_eV": {"barrier": -0.03}}}, {"hop": 3, "cell": 2, "between_sites_of": "Ir", "barrier_eV": {"r²SCAN": 1.26, "PBEsol": 1.41, "RPBE": 1.16}, "end_over_start_eV": {"r²SCAN": -0.72, "PBEsol": -0.44, "RPBE": -0.7}, "substitution_energy_eV": {"r²SCAN": 0.43, "PBEsol": 0.4, "RPBE": 0.4}, "binding_to_the_vacancy_eV": {"r²SCAN": -0.1, "PBEsol": -0.08, "RPBE": -0.08}, "activation_over_the_host's_own_atom_eV": {"r²SCAN": 0.04, "PBEsol": 0.05, "RPBE": 0.06}, "barrier_of_the_host's_own_atom_eV": {"r²SCAN": 1.31, "PBEsol": 1.44, "RPBE": 1.19}, "vacancy's_formation_energy_with_no_guest_eV": {"r²SCAN": 3.1, "PBEsol": 3.02, "RPBE": 2.92}, "log10_of_the_hop's_rate_per_s": {"100 °C": {"r²SCAN": -4.1, "PBEsol": -6.1, "RPBE": -2.8, "spread": 3.3}, "400 °C": {"r²SCAN": 3.7, "PBEsol": 2.6, "RPBE": 4.4, "spread": 1.8}}, "in_r²SCAN": {"with_no_vacancy": {"distance_from_the_site_Å": 0.0, "neighbours": {"Ir": {"count": 6, "shortest_Å": 2.66, "mean_Å": 2.81}, "Ta": {"count": 7, "shortest_Å": 2.63, "mean_Å": 2.89}}, "charge_e": -0.64, "volume_Å³": 16.0, "moment_μB": 0.0}, "at_the_start": {"neighbours": {"Ir": {"count": 5, "shortest_Å": 2.68, "mean_Å": 2.81}, "Ta": {"count": 6, "shortest_Å": 2.57, "mean_Å": 2.74}}, "charge_e": -0.88, "volume_Å³": 17.6, "moment_μB": 0.0, "atoms_near": "Ta -0.96 -0.78 -2.26; Ta 2.52 -0.70 0.50; Ir 1.24 2.29 0.64; Ta -2.63 0.50 -0.08; Ir -1.87 -1.90 0.44; Ta 1.19 1.48 -1.95; Ir 0.10 -1.86 2.09; Ta 0.89 0.50 2.68; Ir -1.07 2.58 -0.78; Ta 0.68 -2.83 -0.46; Ir -1.20 1.93 1.92"}, "at_the_top": {"neighbours": {"Ir": {"count": 2, "shortest_Å": 3.11, "mean_Å": 3.17}, "Ta": {"count": 8, "shortest_Å": 2.49, "mean_Å": 2.87}}, "charge_e": -1.24, "volume_Å³": 20.2, "moment_μB": 0.0, "atoms_near": "Ta 0.07 2.30 -0.96; Ta -0.14 -2.37 0.81; Ta -2.16 -0.22 -1.31; Ta 1.79 -0.19 1.83; Ta 2.16 -0.61 -1.47; Ir 0.23 2.63 1.65; Ir -2.60 -1.23 1.44; Ta -0.04 -2.59 -2.04; Ta -0.02 0.41 -3.36; Ta 2.75 2.09 0.58; Ir -0.80 -1.25 3.26"}, "moving_most_across_the_top": "the guest", "at_the_end": {"neighbours": {"Ir": {"count": 1, "shortest_Å": 2.84, "mean_Å": 2.84}, "Ta": {"count": 9, "shortest_Å": 2.54, "mean_Å": 2.82}}, "charge_e": -1.49, "volume_Å³": 20.7, "moment_μB": 0.0}, "jump_Å": 2.72, "neighbours_left_behind": 7, "other_atoms_that_moved_over_1_Å": ["Ir 1.3"], "band": [[0.0, 0.0], [0.0, 0.1], [0.0, 0.06], [0.4, 0.46], [0.9, 0.87], [1.6, 1.25], [2.2, 0.77], [2.6, -0.3], [2.7, -0.48], [2.7, -0.55], [2.7, -0.68]], "moved_with_spin": false, "rise_in_the_cell's_pressure_from_start_to_top_GPa": 0.86, "estimated_change_at_a_relaxed_volume_eV": {"barrier": 0.04}}}, {"hop": 4, "cell": 3, "between_sites_of": "Ir", "barrier_eV": {"r²SCAN": 0.6, "PBEsol": 0.64, "RPBE": 0.56}, "end_over_start_eV": {"r²SCAN": 0.12, "PBEsol": 0.11, "RPBE": 0.12}, "substitution_energy_eV": {"r²SCAN": 0.64, "PBEsol": 0.61, "RPBE": 0.59}, "binding_to_the_vacancy_eV": {"r²SCAN": -0.05, "PBEsol": -0.05, "RPBE": -0.05}, "activation_over_the_host's_own_atom_eV": {"r²SCAN": -0.16, "PBEsol": -0.16, "RPBE": -0.16}, "barrier_of_the_host's_own_atom_eV": {"r²SCAN": 0.81, "PBEsol": 0.84, "RPBE": 0.77}, "vacancy's_formation_energy_with_no_guest_eV": {"r²SCAN": 2.31, "PBEsol": 2.32, "RPBE": 2.15}, "log10_of_the_hop's_rate_per_s": {"100 °C": {"r²SCAN": 4.8, "PBEsol": 4.3, "RPBE": 5.3, "spread": 1.0}, "400 °C": {"r²SCAN": 8.7, "PBEsol": 8.4, "RPBE": 8.9, "spread": 0.5}}, "in_r²SCAN": {"with_no_vacancy": {"distance_from_the_site_Å": 0.1, "neighbours": {"Ir": {"count": 4, "shortest_Å": 2.71, "mean_Å": 2.84}, "Ta": {"count": 7, "shortest_Å": 2.56, "mean_Å": 2.81}}, "charge_e": -0.88, "volume_Å³": 17.6, "moment_μB": 0.0}, "at_the_start": {"neighbours": {"Ir": {"count": 3, "shortest_Å": 2.68, "mean_Å": 2.81}, "Ta": {"count": 8, "shortest_Å": 2.57, "mean_Å": 2.89}}, "charge_e": -0.92, "volume_Å³": 18.5, "moment_μB": 0.0, "atoms_near": "Ta 1.85 0.77 1.62; Ta -0.98 1.68 1.73; Ta 0.52 0.63 -2.49; Ta -2.04 1.10 -1.25; Ir -0.15 -0.86 2.53; Ir -1.01 -1.52 -2.10; Ta -0.41 -2.78 0.34; Ir 2.30 1.71 -0.83; Ta 0.16 3.12 -0.45; Ta 3.15 -0.98 -0.36; Ta -3.12 -0.08 1.34"}, "at_the_top": {"neighbours": {"Ir": {"count": 3, "shortest_Å": 2.71, "mean_Å": 3.02}, "Ta": {"count": 8, "shortest_Å": 2.43, "mean_Å": 2.94}}, "charge_e": -0.81, "volume_Å³": 19.4, "moment_μB": 0.0, "atoms_near": "Ta 2.35 0.56 0.30; Ta -1.75 -1.47 1.09; Ir -2.18 0.10 -1.62; Ta 0.98 -1.08 2.36; Ta -0.59 2.19 -2.01; Ta 0.64 2.29 1.98; Ta 0.71 -3.04 -0.02; Ta 1.55 -1.53 -2.29; Ir 1.87 1.25 -2.23; Ir -1.31 0.71 2.82; Ta -1.21 -2.39 -2.00; Ir 1.21 3.20 -0.40"}, "moving_most_across_the_top": "the guest", "at_the_end": {"neighbours": {"Ir": {"count": 3, "shortest_Å": 2.72, "mean_Å": 2.95}, "Ta": {"count": 7, "shortest_Å": 2.5, "mean_Å": 2.76}}, "charge_e": -0.91, "volume_Å³": 18.6, "moment_μB": 0.0}, "jump_Å": 2.62, "neighbours_left_behind": 7, "other_atoms_that_moved_over_1_Å": [], "band": [[0.0, 0.0], [0.4, 0.04], [0.9, 0.17], [1.4, 0.33], [1.9, 0.58], [2.5, 0.18], [2.6, 0.12]], "moved_with_spin": false, "rise_in_the_cell's_pressure_from_start_to_top_GPa": 0.14, "estimated_change_at_a_relaxed_volume_eV": {"barrier": 0.01}}}], "run_times": ["r²SCAN relaxations and elastic bands in our DFT code, for a hop into a vacancy, 7 runs (99 atoms): 33 to 64 s each on one H200.", "searches for lower electronic states, and single points in r²SCAN, PBEsol and RPBE, in our DFT code, 14 runs (99 to 100 atoms): 57 to 182 s each on one H200.", "a search for paths on the learned potential PET-MAD-S 1.6, 4 runs (99 atoms): 309 to 859 s each on 4 vCPUs (AMD EPYC, Intel Xeon).", "r²SCAN relaxations in our DFT code, of a guest on the host's site, 4 runs (100 atoms): 313 to 472 s each on 8 vCPUs (AMD EPYC).", "r²SCAN relaxations and elastic bands in our DFT code, for a hop into a vacancy (99 atoms): 38 s on one H100.", "r²SCAN relaxation of an element's crystal in our DFT code, 3 runs (1 to 2 atoms): 9 to 26 s each on 8 vCPUs (AMD EPYC).", "PBEsol relaxation of an element's crystal in our DFT code, 3 runs (1 to 2 atoms): 7 to 16 s each on 8 vCPUs (AMD EPYC, Intel Xeon).", "RPBE relaxation of an element's crystal in our DFT code, 3 runs (1 to 2 atoms): 7 to 23 s each on 8 vCPUs (AMD EPYC).", "searches for lower electronic states, and single points in r²SCAN, PBEsol and RPBE, in our DFT code (100 atoms): 60 s on one H100."]}